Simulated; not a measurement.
{"formula": "BiCu3S3", "space_group": "P2_12_12_1", "property": "the optical frequencies, with the atoms that move in each", "method": {"name": "lattice dynamics at Γ, starting from the crystal as relaxed in revPBE", "program": "our DFT code", "run_in": "revPBE", "as_run": ["Our DFT code calculated the vibrations at Γ by perturbation theory in revPBE, for the relaxed crystal."], "in_general": "The harmonic frequencies at the zone centre of the primitive cell are calculated in the ground state's own method and magnetic order, for a metal or an insulator. They leave out the longitudinal shift, anharmonicity and the rest of the zone, so they can't show that a crystal is stable. Against 15 or more crystals' measurements, r²SCAN's and HSE06's highest frequency was typically 2 or 3% off, more if soft. Our DFT code gives the force constants, or VASP the forces on displaced atoms, from which our own scripts take them. The scripts impose the crystal's symmetry and the acoustic sum rule, and find the modes."}, "notes": ["Our DFT code calculated the vibrations at Γ by perturbation theory in revPBE, for the relaxed crystal."], "values": {"lowest_optical_vibration_at_Γ_in_cm⁻¹": 20, "highest_vibration_at_Γ_without_the_longitudinal_shift_in_cm⁻¹": 314}, "structure": {"cell": {"a": 6.811, "b": 8.229, "c": 10.459}, "sites": [["Bi", "4a", 0.1276, 0.2164, 0.2673], ["Cu", "4a", 0.0202, 0.5693, 0.5392], ["Cu", "4a", 0.0728, 0.1736, 0.5933], ["Cu", "4a", 0.1376, 0.3597, 0.9103], ["S", "4a", 0.0873, 0.8069, 0.429], ["S", "4a", 0.0968, 0.8366, 0.052], ["S", "4a", 0.1086, 0.5513, 0.7532]], "relaxed_in": "revPBE", "starting_structure": "a measured one from the Crystallography Open Database"}, "notes_on_the_results": {"notes": ["Optical vibrations at Γ in cm⁻¹, each with the element that has the largest share of its kinetic energy: 20 (48% Bi), 23 (62% Cu), 31 (66% Cu), 35 (46% Bi), 39 (67% Cu), 43 (48% Cu), 44 (69% Bi), 45 (72% Bi), 45 (72% Cu), 46 (58% Bi), 48 (54% Bi), 50 (61% Bi), 50 (59% Bi), 52 (66% Cu), 54 (47% Cu), 57 (77% Cu), 57 (63% Cu), 58 (73% Cu), 62 (60% Cu), 64 (83% Cu), 64 (80% Cu), 64 (72% Cu), 65 (65% Cu), 66 (53% Cu), 69 (91% Cu), 72 (64% Cu), 73 (66% Cu), 79 (72% Cu), 83 (82% Cu), 84 (76% Cu), 91 (90% Cu), 95 (88% Cu), 96 (95% Cu), 97 (86% Cu), 99 (82% Cu), 107 (85% Cu), 115 (67% Cu), 115 (66% Cu), 116 (92% Cu), 122 (88% Cu), 126 (86% Cu), 132 (84% Cu), 136 (86% Cu), 139 (87% Cu), 141 (88% Cu), 209 (77% S), 214 (78% S), 216 (80% S), 225 (76% S), 227 (75% S), 227 (72% S), 227 (80% S), 227 (74% S), 231 (86% S), 235 (76% S), 238 (82% S), 239 (79% S), 242 (81% S), 243 (81% S), 248 (79% S), 255 (87% S), 258 (89% S), 261 (86% S), 262 (89% S), 268 (90% S), 270 (87% S), 271 (84% S), 276 (86% S), 279 (93% S), 279 (83% S), 280 (85% S), 282 (92% S), 286 (92% S), 287 (88% S), 293 (93% S), 301 (92% S), 305 (85% S), 308 (87% S), 309 (89% S), 312 (89% S), 314 (87% S). In a polar crystal these are the transverse frequencies.", "Each element's frequency in cm⁻¹, if one of its atoms moved in every primitive cell, all in step, with the other atoms held, as a root mean square over sites and directions: Bi 93, Cu 122 and S 244. The root mean square of all the frequencies at Γ, with the three acoustic ones as zero, is 182 cm⁻¹."]}, "run_times": {"this_calculation": ["Our DFT code, revPBE DFPT Γ-point phonons with their ground state, 2 runs (28 atoms): 2.7 min (54 k-points) and 11 min (160 k-points) on 16 vCPUs (AMD EPYC)."]}}